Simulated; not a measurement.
{"formula": "BaSr2In2", "space_group": "P4/mbm", "property": "orbital make-up of the electronic states", "method": {"name": "r²SCAN, with Löwdin's projections of the states", "program": "our DFT code", "known_error": "In our tests on 61 crystals, our DFT code and VASP agreed within 0.05 eV on a centre and 1 point on a share nine times in ten, but another choice of orbitals often changes a share by 10 to 60% of itself, and typically moves a centre by 0.1 eV, or by 0.3 for an early metal's d and 0.7 for a metal's p."}, "notes": ["Our DFT code projects the states on free atoms' orbitals, made orthogonal by Löwdin's method, and our own script averages over energy, so counts and shares are approximate.", "A shell's centre is the mean energy of the middle 80% of its filled states, over all its element's atoms, and its marks are the means around their 10% and 90% points. Its count includes its share of the bonds, so a formally empty shell has one too.", "Energies are from the Fermi level, and states are counted down to −17 eV. A shell may have gaps between its marks, so its centre is a mean and needn't be a level. Weight in a distant band can pull a mark far out, and the centre too.", "Densities of states are of both spins, and are converged to about 5%, except beside narrow peaks and in dips. Those at the Fermi level are averaged over about 0.1 eV, so beside a steep edge they take in its tail.", "The rest of the states lies in shells that aren't named, such as most elements' outer s, or in no orbital, as between the atoms. Most metals' empty p shells aren't projected on, so their neighbours' counts and shares take in part of that weight.", "The empty d shells of Ba and Sr are projected on for the shares, and not for the counts.", "The d shells of Ba and Sr are wide enough to take in part of the neighbours' states, so their weight at the Fermi level can be too high.", "These states are calculated without spin–orbit coupling, which would split Ba 5p and In 5p."], "caution": "The crystal's structure or ground state is in some doubt; see the notes after the results.", "structure": {"cell": {"a": 9.883, "c": 3.818}, "sites": [["Ba", "2a", 0, 0, 0], ["Sr", "4g", 0.129, 0.629, 0], ["In", "4h", 0.3305, 0.8305, 0.5]], "relaxed_in": "r²SCAN", "starting_structure": "a calculated one from the Alexandria database"}, "values": {"filled_shells": {"Ba 5p": {"electrons_per_atom": 6.0, "centre_eV": -14.73, "lower_mark_eV": -15.1, "upper_mark_eV": -14.5}, "In 5s": {"electrons_per_atom": 1.6, "centre_eV": -5.1, "lower_mark_eV": -5.9, "upper_mark_eV": -3.3}, "In 5p": {"electrons_per_atom": 3.1, "centre_eV": -1.09, "lower_mark_eV": -2.6, "upper_mark_eV": -0.3}}, "states_at_the_fermi_level_per_eV_per_atom": 0.58, "mean_states_per_eV_per_atom_in_ranges_from_the_fermi_level": {"−1.5 to 0 eV": 0.82, "−0.3 to 0 eV": 0.59, "0 to 0.3 eV": 0.7, "0 to 1.5 eV": 0.71}, "shares_at_the_fermi_level_percent": {"In 5p": 51, "Sr 4d": 27, "Ba 5d": 12, "In 5s": 2, "the rest": 8}, "states_at_the_fermi_level_per_eV_per_atom_of_its_element": {"Ba 5d": 0.36, "Sr 4d": 0.39, "In 5s": 0.033, "In 5p": 0.73}}, "ground_state": {"method": "r²SCAN", "program": "our DFT code", "energy_above_hull_meV_per_atom": 57, "magnetic_order": "ferromagnetic", "kind_of_order_is_decided_in_this_method": false}, "notes_on_the_results": {"notes": ["Within 1.5 eV of the Fermi level the density of states, per eV and atom and averaged over about 0.1 eV, is highest (1.17) at −1.05 eV. It stays above half of that from −1.63 to −0.48 eV, which reaches beyond those 1.5 eV. Within 1.5 eV of the Fermi level it is lowest (0.49) at −0.40 eV.", "The remaining notes are on the crystal's structure and ground state.", "The magnetic order is undecided, since the lowest states are too close to rank with confidence. DFT often gives a metal weak moments that the real one lacks, so this one's may not be real."]}, "run_times": {"this_property": ["Our DFT code, r²SCAN single point with density of states, 4 runs (10 atoms, 833-point k-mesh for the density of states, spin-polarised): from 55 s (144 k-points) to 95 s (504 k-points) on 16 vCPUs, summing to 5.2 min.", "Of these, the runs added for the analysis of the shells (methods run: r²SCAN) used 36 vCPU-minutes.", "Of these, the runs added for the analysis of the Fermi level (methods run: r²SCAN) used 48 vCPU-minutes.", "A calculation may also rest on runs that weren't added for it."]}}